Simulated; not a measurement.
{"formula": "TiTaNb6", "space_group": "Amm2", "property": "Bader charges", "method": {"name": "r²SCAN, with Bader's analysis of the density", "program": "our DFT code", "known_error": "In our tests on over 100 crystals, our DFT code's and VASP's mean charges of an element differed by 0.01 e in the median, and by about 0.3 e at most, in perchlorates, where our DFT code's match a calculation with all the electrons."}, "notes": ["A Bader charge is not an oxidation state: in a salt it's usually smaller, and in an alloy it also counts how the atoms share the space.", "Our own script averages the atoms' charges, and gives any maximum of the density on a bond between two like atoms of a non-metal or metalloid to those atoms.", "Electrons between the atoms, as in an electride, count as an atom's unless the density has a maximum there.", "The values leave out spin–orbit coupling."], "caution": "The crystal's structure or ground state is in some doubt; see the notes after the results.", "values": {"mean_charges_e": {"Ti": 0.96, "Ta": -0.35, "Nb": -0.1}, "mean_basin_volumes_Å3": {"Ti": 11.9, "Ta": 20.0, "Nb": 18.6}}, "structure": {"cell": {"a": 4.612, "b": 6.613, "c": 9.396}, "sites": [["Ti", "2a", 0, 0, 0], ["Ta", "2b", 0.5, 0, 0.2356], ["Nb", "2a", 0, 0, 0.4906], ["Nb", "2b", 0.5, 0, 0.7494], ["Nb", "4d", 0, 0.2461, 0.7439], ["Nb", "4e", 0.5, 0.2436, 0.4929]], "relaxed_in": "r²SCAN", "starting_structure": "a calculated one from the Alexandria database"}, "ground_state": {"method": "r²SCAN", "program": "our DFT code", "energy_above_hull_meV_per_atom": 16, "magnetic_order": "ferromagnetic", "kind_of_order_is_decided_in_this_method": false}, "notes_on_the_results": {"notes": ["The remaining notes are on the crystal's structure and ground state.", "The magnetic order is undecided, since the lowest states are too close to rank with confidence. DFT often gives a metal weak moments that the real one lacks, so this one's may not be real."]}, "run_times": {"this_property": ["Our DFT code, r²SCAN single point with Bader charges (8 atoms, 648 k-points, spin-polarised): 42 s on 16 vCPUs (AMD EPYC)."]}}